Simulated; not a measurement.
{"formula": "AgZn2GaSe4", "space_group": "I-42m", "property": "large polarons", "method": {"name": "r²SCAN, by Fröhlich's model and Feynman's solution of it, from the band masses, the Born charges and the vibrations at Γ", "program": "dft", "known_error": "In our tests on six simple semiconductors and halides, the electrons' coupling lay within 20% of the value that follows from measurements in five (listed by Devreese, arXiv:cond-mat/0004497) and was half of it in CuCl (whose measured phonon we took from memory), and holes, edges of d or f bands and compounds of Pb, Bi or Po weren't tested."}, "notes": ["Spin–orbit coupling is left out. Where an edge is made of the levels of Se, other than s levels, it can change that carrier's mass severalfold, and the other values change with the mass.", "Masses are in electron masses, at the polar phonons' energy from each band edge, and α is the Fröhlich coupling. The model leaves out short-range forces, which can trap a carrier whatever its α.", "The remaining notes are on the crystal's structure and ground state.", "r²SCAN puts Cu's and Ag's filled d levels too high, so such a compound's gap is typically 0.6 to 1.1 eV too narrow, and can close."], "caution": "Some of these results are doubtful; see the notes after them.", "structure": {"cell": {"a": 5.824, "c": 11.213}, "sites": [["Ag", "2a", 0, 0, 0], ["Zn", "4d", 0, 0.5, 0.25], ["Ga", "2b", 0, 0, 0.5], ["Se", "8i", 0.2346, 0.2346, 0.3707]], "relaxed_in": "r²SCAN", "starting_structure": "a calculated one from the Materials Project"}, "values": {"electron_frohlich_coupling": 0.307, "electron_polaron_binding_meV": 8.9, "electron_polaron_mass_m_e": 0.12, "hole_frohlich_coupling": 0.739, "hole_polaron_binding_meV": 21, "hole_polaron_mass_m_e": 0.77, "mean_longitudinal_polar_phonon_meV": 29}, "ground_state": {"method": "r²SCAN", "program": "dft", "energy_above_hull_meV_per_atom": 9, "magnetic_order": "none"}, "notes_on_the_results": {"notes": ["ε∞ is 7.09 and ε₀ is 10.1, and 1/ε∞ − 1/ε₀, as a mean over directions, is 0.0419. The longitudinal polar modes that screen most lie between 24 and 33 meV.", "Electrons, at Γ: the conductivity mass is 0.12, and α uses ⟨√m⟩² = 0.11. Summed over the polar modes, α is 0.31, and with a mean phonon of 29 meV the length √(ħ/2mω) is 34.2 Å. The polaron is bound by 8.9 meV, and its mass is 0.12.", "Holes, at Γ: the conductivity mass is 0.67, and α uses ⟨√m⟩² = 0.65. Summed over the polar modes, α is 0.74, and with a mean phonon of 29 meV the length √(ħ/2mω) is 14.2 Å. The polaron is bound by 21.5 meV, and its mass is 0.77. By direction and band, the masses run from about 0.13 to 1.3 or more, so one mass stands for them only roughly.", "Each band within 0.12 eV of an edge is calculated out to 0.4 Å⁻¹ from it, and interpolated smoothly between the calculated directions. The conductivity mass is from the carriers' mean squared speed in those bands, by Boltzmann's weights. Their kT is set to two fifths of the phonons' energy, so that a parabolic band's current would be carried at that energy.", "For the coupling and the range of masses, a band is taken as a parabola in each direction, which understates α and the polaron's mass where it flattens further out. Where it doesn't reach the phonons' energy, the parabola is fitted where it comes nearest to that, and is rough. In the coupling, a split-off band counts by its Boltzmann factor at 300 K, or is left out if it's over 0.04 eV away and flat in some direction. A polaron's mass is the conductivity mass times the factor that Feynman's whole solution gives for the ellipsoid that best fits its band.", "With so narrow a calculated gap, ε∞ and a light band's mass can be far off, and the polarons' values with them.", "The remaining notes are on the crystal's structure and ground state.", "Learned potentials relaxed some other structures of this formula and put them higher, and DFT didn't calculate them, so one may still be lower."]}, "run_times": {"this_property": ["r²SCAN DFPT Γ-point phonons, permittivity and Born charges with their ground state (8 atoms, 147 k-points, 256-point k-mesh for the field's response in a reduced basis): 5.0 min on 16 vCPUs (AMD EPYC).", "r²SCAN DFPT permittivity and Born charges with their ground state (8 atoms, 432 k-points, 768-point k-mesh for the field's response in a reduced basis): 14 min on 16 vCPUs (AMD EPYC).", "r²SCAN single point with band energies, 2 runs (8 atoms, 75 k-points): 10 s (bands at 49 k-points) and 85 s (bands at 169 k-points) on 4 vCPUs.", "Together these used 5.2 vCPU-hours."]}}